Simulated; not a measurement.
{"title": "SiH₄(g) + H* → SiH₃* + H₂(g), at a surface Si atom on H-covered 3C-SiC(001)-2×1", "sort": "exchange with a surface group", "process": "epitaxy on 3C-SiC from the vapour, or its doping, pretreatment or contamination", "equation": "SiH₄(g) + H* → SiH₃* + H₂(g)", "surface": "H-covered 3C-SiC(001)-2×1: rows of dimers, eight to a cell, on the face that ends in Si. Each dangling bond bears H. The site is a surface Si atom. In the equation, * marks a group on the surface.", "molecules": ["silane"], "series": [{"series": "exchange with a surface group, as the crystal changes (reaction: SiH₄(g) + H* → SiH₃* + H₂(g); face: (001)-2×1; cover of the other sites: H)", "what_changes": "the crystal", "here": "3C-SiC, at a surface Si atom"}, {"series": "exchange with a surface group, as the reaction changes (crystal: 3C-SiC; face: (001)-2×1; cover of the other sites: H; at a surface Si atom)", "what_changes": "the reaction", "here": "SiH₄(g) + H* → SiH₃* + H₂(g)"}], "method": {"slab": "The slab has 7 atomic layers, and was built at the bulk's r²SCAN+rVV10 lattice constants. Its lowest two layers are held, as is the underside's ending of H on dimers. The top's reconstruction and cover were chosen, and weren't tested against others. For this record DFT relaxed all but the 48 held atoms of the slab's 144 (Si₆₄C₄₈H₃₂), in a periodic cell of 12.31 by 12.31 Å at 90° (1.52 nm²) that is 27.5 Å high.", "dft": "Plane-wave PAW DFT in our DFT code, with a cutoff of 510 eV (around which the plane waves fade out), a 2×2 mesh of k-points shifted from Γ by 0.5 and 0.5 of a step, Gaussian smearing of 0.02 eV and a dipole correction. Each gas is one molecule in a box, at the same cutoff. Structures were converged on r²SCAN+rVV10's own forces, to 0.03 eV/Å unless a doubt says otherwise, by our optimiser, in which a learned potential only chooses the next point. Each energy is then a single point with a search for lower electronic states, magnetic ones included. The values in HSE06-D3(BJ), rev-vdW-DF2, RPBE and ωB97M-V are such single points on r²SCAN+rVV10's structures, and not those methods' own minima or saddles. RPBE has no dispersion term, so can put a state that dispersion binds, as it does a large adsorbed molecule, far too high.", "search": "Paths were searched with the potential PET-MAD (PET-MAD-S 1.6, learned from r²SCAN without spin), with D3(BJ) added. From 2 choices of reacting atoms it relaxed 110 poses with the bonds half made, tried to climb from 20 of them to saddles, and drove the bonds from 10 other starts, and found 14 paths, repeats included. The choices were of these sorts: the two bonds swap partners; the molecule's Si atom gives one of its own H atoms to the leaving group, and takes the surface's. 3 of the lowest paths were then tried in DFT. The record gives one that runs downhill from the gas if there is one, and otherwise the lowest, preferring those without side reactions. Each saddle has a negative curvature in DFT, and was followed down on both sides. A lower path, or another reaction altogether, may exist. Any barrier between the gas and the path's start wasn't searched for in DFT.", "zero_point_terms": "They are harmonic, from the vibrations of 13 atoms at and around the reacting bonds, with all the others held. Each is for r²SCAN+rVV10's own states, and needn't suit a method whose value is between others.", "warnings": "The optimiser's points go through the program's interface for dynamics, which can warn of a trajectory's energy whenever the search jumps to an unrelated structure. A real change of electronic state at a given structure shows against its single point, and is then listed as a doubt."}, "known_errors": ["This sort of step hasn't been checked against measurements. Where 17 of our saddles' energies from the gas were set against experiments, mostly for small molecules on silicon and metals, r²SCAN+rVV10 was off by 0.38 eV on average (70% of their mean size), and too low in 16. On the same structures the error was 0.30 eV (55%) in rev-vdW-DF2, 0.28 eV (51%) in RPBE.", "In 94 random steps of this kind, a second search with two to four times the tries found a path more than 0.1 eV lower, or one with no barrier, in 6, where barriers averaged 1.0 eV. Six slower ones hadn't ended, and neither search can find a mechanism that wasn't among its routes.", "On our structures, mostly of non-metals, VASP's single points repeated 133 of r²SCAN+rVV10's barriers to 0.008 eV on average (1% of their mean size), and 159 reaction energies to 0.012 eV (1%). A finer k-mesh moved such values by under 0.01 eV on average (under 1%), and by 0.17 eV at most.", "Energies are electronic ones, extrapolated to no smearing, with no zero-point, thermal or entropy terms and no spin–orbit coupling. They hold for this slab and coverage, and the slab's size wasn't varied for this case."], "reacting_bonds": {"site_and_mechanism": "the molecule's Si atom gives one of its own H atoms to the leaving group, and takes the surface's", "bonds_to_form": ["Si145–Si11", "Si145–H143", "H147–H146"], "bonds_to_break": ["Si145–H146", "Si145–H147", "Si11–H143"]}, "outcome": "One saddle was found on the path.", "values": [{"quantity": "barrier", "definition": "The energy of the saddle less that of the path's start.", "eV": {"r²SCAN+rVV10": 2.36, "HSE06-D3(BJ)": 2.39, "rev-vdW-DF2": 2.24, "RPBE": 2.26, "ωB97M-V": 2.5}, "agreement": "The slab's 4 methods with dispersion span 0.26 eV, or 11% of r²SCAN+rVV10's value.", "zero_point_term_to_add_eV": {"r²SCAN+rVV10": -0.12}}, {"quantity": "saddle's energy from the gas", "definition": "The energy of the saddle less that of the reactants apart. It's negative where the saddle lies below the gas's level.", "eV": {"r²SCAN+rVV10": 2.19, "HSE06-D3(BJ)": 2.14, "rev-vdW-DF2": 2.07, "RPBE": 2.37, "ωB97M-V": 2.28}, "agreement": "The slab's 4 methods with dispersion agree on the sign, and span 0.21 eV, or 10% of r²SCAN+rVV10's value. RPBE, without dispersion, has the same sign as r²SCAN+rVV10.", "zero_point_term_to_add_eV": {"r²SCAN+rVV10": -0.09}}, {"quantity": "reverse barrier", "definition": "The energy of the saddle less that of the path's end.", "eV": {"r²SCAN+rVV10": 2.1, "HSE06-D3(BJ)": 2.2, "rev-vdW-DF2": 2.03, "RPBE": 2.0, "ωB97M-V": 2.14}, "agreement": "The slab's 4 methods with dispersion span 0.17 eV, or 8% of r²SCAN+rVV10's value.", "zero_point_term_to_add_eV": {"r²SCAN+rVV10": -0.01}}, {"quantity": "largest rise", "definition": "Each method's own largest rise from one state to a later one, between the reactants and the products, among the states that it calculated. In r²SCAN+rVV10 it's from the path's start to the saddle.", "eV": {"r²SCAN+rVV10": 2.36, "HSE06-D3(BJ)": 2.39, "rev-vdW-DF2": 2.24, "RPBE": 2.37, "ωB97M-V": 2.5}, "agreement": "The slab's 4 methods with dispersion span 0.26 eV, or 11% of r²SCAN+rVV10's value.", "zero_point_term_to_add_eV": {"r²SCAN+rVV10": -0.12}}, {"quantity": "adsorption energy", "definition": "The energy of the path's start less that of the reactants apart. It's negative where the gas binds, before it reacts. Only places near the reacting sites were searched.", "eV": {"r²SCAN+rVV10": -0.17, "HSE06-D3(BJ)": -0.25, "rev-vdW-DF2": -0.17, "RPBE": 0.11, "ωB97M-V": -0.23}, "agreement": "The slab's 4 methods with dispersion agree on the sign, and span 0.08 eV, or 47% of r²SCAN+rVV10's value. RPBE, without dispersion, has the opposite sign to r²SCAN+rVV10.", "zero_point_term_to_add_eV": {"r²SCAN+rVV10": 0.04}}, {"quantity": "reaction energy", "definition": "The energy of the products apart less that of the reactants apart. It's negative where the step releases energy. The surface after was relaxed from this path's end, and may not be in its lowest form.", "eV": {"r²SCAN+rVV10": 0.1, "HSE06-D3(BJ)": -0.04, "rev-vdW-DF2": 0.06, "RPBE": 0.38, "ωB97M-V": 0.15}, "agreement": "The slab's 4 methods with dispersion disagree on the sign, and span 0.19 eV. RPBE, without dispersion, has the same sign as r²SCAN+rVV10.", "zero_point_term_to_add_eV": {"r²SCAN+rVV10": -0.11}}, {"quantity": "reaction energy before anything leaves", "definition": "The energy of the path's end less that of the reactants apart.", "eV": {"r²SCAN+rVV10": 0.09, "HSE06-D3(BJ)": -0.06, "rev-vdW-DF2": 0.04, "RPBE": 0.37, "ωB97M-V": 0.14}, "agreement": "The slab's 4 methods with dispersion disagree on the sign, and span 0.20 eV. RPBE, without dispersion, has the same sign as r²SCAN+rVV10.", "zero_point_term_to_add_eV": {"r²SCAN+rVV10": -0.08}}, {"quantity": "desorption energy of what leaves", "definition": "The energy of the products apart less that of the path's end. It includes the surface's relaxation afterwards, and no barrier to it was searched for.", "eV": {"r²SCAN+rVV10": 0.01, "HSE06-D3(BJ)": 0.02, "rev-vdW-DF2": 0.02, "RPBE": 0.01, "ωB97M-V": 0.02}, "agreement": "The slab's 4 methods with dispersion agree on the sign, and span 0.01 eV.", "zero_point_term_to_add_eV": {"r²SCAN+rVV10": -0.03}}], "rate_constants": {"about": "log₁₀ of rates in s⁻¹ over one saddle at one site, by harmonic transition-state theory. Each takes its method's energies, and r²SCAN+rVV10's quantum vibrations of the atoms that the zero-point terms cover, with those under 50 cm⁻¹ raised to that. The spread is that of the methods with dispersion. It isn't the whole error, since tunnelling, other paths, anharmonic motion and the other atoms' entropy are left out. None is given where a barrier is too low for the theory, or from a molecule that the method binds by under 3kT. They haven't been checked against measurements, and aren't rates of growth or etching.", "tables": [{"of": "From the gas over the saddle. It's for a free site and an ideal gas at 1 Torr, and holds while adsorbed molecules mostly desorb again. None is given where they would mostly fill the site.", "rates": [{"celsius": 1100, "log10_per_second": {"r²SCAN+rVV10": -2.2, "HSE06-D3(BJ)": -2.0, "rev-vdW-DF2": -1.8, "RPBE": -2.9, "ωB97M-V": -2.5}, "spread_in_decades": 0.7}, {"celsius": 1350, "log10_per_second": {"r²SCAN+rVV10": -0.8, "HSE06-D3(BJ)": -0.7, "rev-vdW-DF2": -0.5, "RPBE": -1.4, "ωB97M-V": -1.1}, "spread_in_decades": 0.6}, {"celsius": 1600, "log10_per_second": {"r²SCAN+rVV10": 0.2, "HSE06-D3(BJ)": 0.3, "rev-vdW-DF2": 0.5, "RPBE": -0.3, "ωB97M-V": -0.1}, "spread_in_decades": 0.6}]}]}, "states": {"about": "All of these are r²SCAN+rVV10's, unless a key names another method. An atom's number is its place in the cell, and a bonded neighbour is any atom within about 1.3 times the sum of the covalent radii, which at a saddle can be a mere contact. Energies count from the surface before the step, with any arriving gas far away. An imaginary wavenumber is from DFT's curvature along a direction that the optimiser's model gave, so its size is a lower limit. Stiff vibrations are the harmonic ones above 1300 cm⁻¹, of the atoms around the reacting bonds alone. Bader's charges are left out where their basins were doubtful, and on a slab with covalent bonds between like atoms, where their signs can mislead. Löwdin's are on another scale, and are too positive by the electrons that their orbitals miss, as their mean shows. A slab's gap and edges are those of the whole thin slab at its k-points, surface states and underside included, so they aren't the material's own. Those points omit Γ, so they can overstate even the slab's gap, and serve only to compare states. Where a molecule has no bound empty level, its LUMO is a state of its box. The dipole is the whole cell's, and is positive where its positive end is on top.", "in_order": [{"state": "the surface before the step", "is": "a minimum", "lengths_Å": {"Si11–H143": 1.49}, "stiff_vibrations_per_cm": [2198, 2204], "bonded_neighbours_Å": {"Si11": "H143 1.49, C27 1.89, C23 1.89, Si12 2.38", "H143": "Si11 1.49"}, "loewdin_charges_e": {"Si11": 0.65, "H143": -0.08, "mean of all atoms": 0.04}, "gap_eV": {"r²SCAN+rVV10": 2.49, "HSE06-D3(BJ)": 3.03}, "band_edges_from_the_vacuum_eV": {"r²SCAN+rVV10": {"highest_filled": -5.5, "lowest_empty": -3.01}, "HSE06-D3(BJ)": {"highest_filled": -5.82, "lowest_empty": -2.79}}, "dipole_e_Å": 0.13}, {"state": "the arriving gas", "is": "a molecule of SiH₄", "lengths_Å": {"H147–H146": 2.42, "Si145–H146": 1.48, "Si145–H147": 1.48}, "stiff_vibrations_per_cm": [2237, 2242, 2243, 2244], "bonded_neighbours_Å": {"Si145": "H148 1.48, H147 1.48, H146 1.48, H149 1.48", "H146": "Si145 1.48", "H147": "Si145 1.48"}, "loewdin_charges_e": {"Si145": 0.56, "H146": -0.08, "H147": -0.08, "mean of all atoms": 0.05}, "homo_lumo_gap_eV": {"r²SCAN+rVV10": 8.81, "HSE06-D3(BJ)": 9.0}}, {"state": "the path's start", "is": "a minimum", "energy_eV": -0.17, "lengths_Å": {"Si145–Si11": 3.97, "Si145–H143": 2.97, "H147–H146": 2.42, "Si145–H146": 1.48, "Si145–H147": 1.48, "Si11–H143": 1.49}, "stiff_vibrations_per_cm": [2201, 2207, 2227, 2231, 2235, 2239], "bonded_neighbours_Å": {"Si11": "H143 1.49, C23 1.88, C27 1.88, Si12 2.38", "H143": "Si11 1.49", "Si145": "H148 1.48, H147 1.48, H149 1.48, H146 1.48", "H146": "Si145 1.48", "H147": "Si145 1.48"}, "loewdin_charges_e": {"Si11": 0.65, "H143": -0.09, "Si145": 0.55, "H146": -0.1, "H147": -0.07, "mean of all atoms": 0.04}, "gap_eV": {"r²SCAN+rVV10": 2.49, "HSE06-D3(BJ)": 3.03}, "dipole_e_Å": 0.14}, {"state": "the saddle", "is": "a saddle", "energy_eV": 2.19, "lengths_Å": {"Si145–Si11": 3.76, "Si145–H143": 2.91, "H147–H146": 1.14, "Si145–H146": 1.53, "Si145–H147": 1.65, "Si11–H143": 1.49}, "angles_deg": {"H146–Si145–Si11": 149, "H147–Si145–Si11": 166, "H143–Si11–Si145": 45, "H146–Si145–H143": 169, "H147–Si145–H143": 149, "Si11–H143–Si145": 113, "Si145–H146–H147": 75, "Si145–H147–H146": 63}, "imaginary_wavenumber_per_cm": 1039, "stiff_vibrations_per_cm": [1675, 2121, 2180, 2203, 2209, 2225], "bonded_neighbours_Å": {"Si11": "H143 1.49, C23 1.88, C27 1.88, Si12 2.38", "H143": "Si11 1.49", "Si145": "H148 1.49, H149 1.49, H146 1.53, H147 1.65", "H146": "Si145 1.53", "H147": "Si145 1.65"}, "loewdin_charges_e": {"Si11": 0.65, "H143": -0.09, "Si145": 0.13, "H146": 0.08, "H147": 0.11, "mean of all atoms": 0.04}, "gap_eV": {"r²SCAN+rVV10": 2.49, "HSE06-D3(BJ)": 3.03}, "dipole_e_Å": 0.18}, {"state": "the path's end", "is": "a minimum", "energy_eV": 0.09, "lengths_Å": {"Si145–Si11": 2.35, "Si145–H143": 1.49, "H147–H146": 0.74, "Si145–H146": 3.97, "Si145–H147": 3.97, "Si11–H143": 3.09}, "stiff_vibrations_per_cm": [2191, 2196, 2197, 2221, 4421], "bonded_neighbours_Å": {"Si11": "C27 1.90, C23 1.90, Si145 2.35, Si12 2.39", "H143": "Si145 1.49", "Si145": "H148 1.48, H149 1.49, H143 1.49, Si11 2.35", "H146": "H147 0.74", "H147": "H146 0.74"}, "loewdin_charges_e": {"Si11": 0.5, "H143": -0.07, "Si145": 0.37, "H146": 0.04, "H147": 0.04, "mean of all atoms": 0.04}, "gap_eV": {"r²SCAN+rVV10": 2.49, "HSE06-D3(BJ)": 3.04}, "dipole_e_Å": 0.11}, {"state": "the surface after the step", "is": "a minimum", "lengths_Å": {"Si145–Si11": 2.34, "Si145–H143": 1.49, "Si11–H143": 3.08}, "stiff_vibrations_per_cm": [2192, 2197, 2199, 2221], "bonded_neighbours_Å": {"Si11": "C27 1.89, C23 1.90, Si145 2.34, Si12 2.39", "H143": "Si145 1.49", "Si145": "H148 1.48, H143 1.49, H149 1.49, Si11 2.34"}, "loewdin_charges_e": {"Si11": 0.5, "H143": -0.07, "Si145": 0.37, "mean of all atoms": 0.04}, "gap_eV": {"r²SCAN+rVV10": 2.49, "HSE06-D3(BJ)": 3.04}, "band_edges_from_the_vacuum_eV": {"r²SCAN+rVV10": {"highest_filled": -5.53, "lowest_empty": -3.04}, "HSE06-D3(BJ)": {"highest_filled": -5.86, "lowest_empty": -2.82}}, "dipole_e_Å": 0.11}, {"state": "the leaving gas", "is": "a molecule of H₂", "lengths_Å": {"H147–H146": 0.74}, "stiff_vibrations_per_cm": [4432], "bonded_neighbours_Å": {"H146": "H147 0.74", "H147": "H146 0.74"}, "loewdin_charges_e": {"H146": 0.04, "H147": 0.04, "mean of all atoms": 0.04}, "homo_lumo_gap_eV": {"r²SCAN+rVV10": 10.91, "HSE06-D3(BJ)": 11.49}}]}, "structures": {"about": "Positions in Å of the reacting groups and the atoms that hold them, with the vacuum along +z. The slab is periodic in its plane, so two bonded atoms may be printed a cell apart. The minima and saddles are r²SCAN+rVV10's.", "the path's start": "Si11 6.50 6.15 13.78; Si12 8.89 6.15 13.79; C23 6.18 4.61 12.76; C27 6.18 7.70 12.76; H143 5.77 6.15 15.08; Si145 7.10 6.82 17.65; H146 7.76 7.71 16.66; H147 7.65 7.10 19.00; H148 5.64 7.07 17.64; H149 7.37 5.41 17.29", "the saddle": "Si11 6.50 6.15 13.79; Si12 8.89 6.15 13.79; C23 6.18 4.61 12.76; C27 6.18 7.70 12.76; H143 5.77 6.14 15.08; Si145 7.31 7.27 17.28; H146 8.23 8.05 18.22; H147 7.58 7.40 18.90; H148 5.92 7.61 17.70; H149 7.58 5.84 17.55", "the path's end": "Si11 6.51 6.16 13.82; Si12 8.90 6.15 13.77; C23 6.17 4.61 12.78; C27 6.17 7.70 12.77; H143 6.82 4.97 16.66; Si145 6.19 6.22 16.14; H146 6.58 8.12 19.60; H147 6.12 7.61 19.86; H148 4.85 6.37 16.76; H149 7.05 7.36 16.57"}, "run_times": ["relaxations with the learned potential PET-MAD and D3(BJ) (144 atoms): 103 s on 8 vCPUs (AMD EPYC).", "search for the step's paths with the learned potential PET-MAD and D3(BJ) (149 atoms): 3,339 s on 16 vCPUs (Intel Xeon).", "r²SCAN+rVV10 relaxation in our DFT code, with the learned potential PET-MAD choosing the steps, 4 runs (144 to 149 atoms): 57 to 89 s each on 16 vCPUs (AMD EPYC, Intel Xeon).", "r²SCAN+rVV10 single point in our DFT code, with a search for lower electronic states, 7 runs (144 to 149 atoms): 110 to 283 s each on 16 vCPUs (AMD EPYC, Intel Xeon, Intel Xeon 6975P-C).", "r²SCAN+rVV10 relaxation of a molecule in our DFT code, with the learned potential PET-MAD choosing the steps, 2 runs (2 to 5 atoms): 19 to 30 s each on 8 vCPUs (AMD EPYC, Intel Xeon).", "r²SCAN+rVV10 single point of a molecule in our DFT code, with a search for lower electronic states, 2 runs (2 to 5 atoms): 20 to 24 s each on 8 vCPUs (AMD EPYC, AMD EPYC 9755).", "r²SCAN+rVV10 search for saddles and their ends in our DFT code, with the learned potential PET-MAD choosing the steps (149 atoms): 2,042 s on 16 vCPUs (Intel Xeon).", "rev-vdW-DF2 single point of a molecule in our DFT code, with a search for lower electronic states, 2 runs (2 to 5 atoms): 10 to 24 s each on 8 vCPUs (AMD EPYC, Intel Xeon).", "RPBE single point of a molecule in our DFT code, with a search for lower electronic states, 2 runs (2 to 5 atoms): 6 s each on 8 vCPUs (AMD EPYC, AMD EPYC 9755).", "HSE06-D3(BJ) single point of a molecule in our DFT code, with a search for lower electronic states, 2 runs (2 to 5 atoms): 9 to 15 s each on 8 vCPUs (AMD EPYC, AMD EPYC 9755).", "ωB97M-V single point of a molecule in our DFT code, with a search for lower electronic states, 2 runs (2 to 5 atoms): 37 to 43 s each on 8 vCPUs (AMD EPYC, AMD EPYC 9755).", "rev-vdW-DF2 single point in our DFT code, with a search for lower electronic states (144 atoms): 107 s on 16 vCPUs (Intel Xeon 6975P-C).", "RPBE single point in our DFT code, with a search for lower electronic states (144 atoms): 127 s on 16 vCPUs (Intel Xeon).", "HSE06-D3(BJ) single point in our DFT code, with a search for lower electronic states (144 atoms): 20 s on one H100.", "ωB97M-V single point in our DFT code, with a search for lower electronic states (144 atoms): 81 s on one H100.", "rev-vdW-DF2 single points on 4 structures in our DFT code, with a search for lower electronic states (149 atoms): 319 s on 16 vCPUs (AMD EPYC).", "RPBE single points on 4 structures in our DFT code, with a search for lower electronic states (149 atoms): 500 s on 16 vCPUs (Intel Xeon).", "HSE06-D3(BJ) single points on 4 structures in our DFT code, with a search for lower electronic states (149 atoms): 87 s on one H100.", "ωB97M-V single points on 4 structures in our DFT code, with a search for lower electronic states (149 atoms): 312 s on one H100.", "r²SCAN+rVV10 force constants by finite differences in our DFT code, 5 runs (144 to 149 atoms): 551 to 1,945 s each on 16 vCPUs (AMD EPYC, Intel Xeon).", "r²SCAN+rVV10 force constants by finite differences in our DFT code, 2 runs (2 to 5 atoms): 25 to 48 s each on 8 vCPUs (AMD EPYC, AMD EPYC 9755)."]}